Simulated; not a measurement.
{"formula": "Rb3Au7", "space_group": "Cmmm", "property": "Seebeck coefficient against doping and temperature", "of": {"carriers": "holes"}, "method": {"name": "Boltzmann equation at a constant relaxation time, on HSE06's bands with spin–orbit coupling, as our own script fitted them to its levels and r²SCAN's", "program": "The DFT code and BoltzTraP2 26.3.1", "known_error": "In our tests on five undoped semimetals at 300 K, it had the wrong sign in two, and missed the measured coefficients by 8 to 79 μV/K, while it gave another, Fe₂VAl, a false gap of about 1 eV. In later tests with the DFT code on ScAs and WSi₂, whose bands overlap by over 1 eV, it had the right signs, and missed their small coefficients by up to 7 μV/K. Our only test on a doped crystal whose bands overlap by over 0.1 eV in r²SCAN was Cu₃SbSe₄, which is really a semiconductor, and there it missed measured coefficients by up to 370 μV/K."}, "notes": ["Each mass is that of one parabolic band with as many holes and the same conductivity or Seebeck coefficient. Those are of the holes alone, and count the undoped crystal's own among them.", "The values without an axis are for grains of all orientations side by side.", "While one sign of carrier conducts, the coefficient depends on how the relaxation time changes with energy, and not on its length. The second set of values has scattering in proportion to the density of states, which in doped crystals missed measurements by more, nearly always falling short, and sometimes had the wrong sign. Among undoped semimetals it had the measured sign in CoSi, NbP, NbAs, TaAs and ScAs, but on r²SCAN's bands not in Fe₂VAl.", "Doping only moves the Fermi level in the static crystal's bands, which is crude at 10²¹ per cm³. Phonon drag and polarons are left out, and whether the crystal can be so doped or so heated isn't calculated."], "caution": "Some of these results are doubtful; see the notes after them.", "values": {"net_doping_per_cm3": [1e+18, 1e+19, 1e+20, 1e+21], "seebeck_coefficient_microvolt_per_K": {"300 K": [-2, -2, -2, -2], "600 K": [-2, -2, -3, -1], "900 K": [-2, -2, -2, 2]}, "seebeck_coefficient_with_scattering_by_density_of_states_microvolt_per_K": {"300 K": [-5, -5, -5, -5], "600 K": [-7, -7, -7, -2], "900 K": [-3, -3, -4, 1]}, "seebeck_coefficient_by_axis_microvolt_per_K": {"a": {"300 K": [-5, -5, -5, -4], "600 K": [-12, -12, -12, -6], "900 K": [-17, -17, -17, -9]}, "b": {"300 K": [7, 7, 8, 14], "600 K": [16, 17, 17, 24], "900 K": [25, 25, 26, 31]}, "c": {"300 K": [-4, -4, -4, -10], "600 K": [-7, -7, -8, -12], "900 K": [-7, -8, -8, -10]}}, "conductivity_over_relaxation_time_1e18_per_ohm_m_s": {"300 K": [200, 200, 200, 190], "600 K": [200, 200, 200, 200], "900 K": [200, 200, 200, 200]}, "conductivity_over_relaxation_time_by_axis_1e18_per_ohm_m_s": {"a": {"300 K": [100, 100, 100, 91], "600 K": [100, 100, 100, 92], "900 K": [100, 100, 100, 94]}, "b": {"300 K": [140, 140, 140, 170], "600 K": [140, 140, 140, 170], "900 K": [140, 140, 140, 170]}, "c": {"300 K": [370, 370, 370, 330], "600 K": [370, 370, 360, 330], "900 K": [360, 360, 360, 330]}}, "undoped_seebeck_coefficient_microvolt_per_K": {"300 K": -2, "600 K": -2, "900 K": -2}, "undoped_seebeck_coefficient_with_scattering_by_density_of_states_microvolt_per_K": {"300 K": -5, "600 K": -6, "900 K": -3}, "undoped_seebeck_coefficient_by_axis_microvolt_per_K": {"a": {"300 K": -5, "600 K": -12, "900 K": -17}, "b": {"300 K": 7, "600 K": 16, "900 K": 25}, "c": {"300 K": -4, "600 K": -7, "900 K": -7}}, "undoped_conductivity_over_relaxation_time_1e18_per_ohm_m_s": {"300 K": 200, "600 K": 200, "900 K": 200}, "undoped_conductivity_over_relaxation_time_by_axis_1e18_per_ohm_m_s": {"a": {"300 K": 100, "600 K": 100, "900 K": 100}, "b": {"300 K": 140, "600 K": 140, "900 K": 140}, "c": {"300 K": 370, "600 K": 370, "900 K": 360}}, "undoped_carriers_of_each_sign_per_cm3": {"300 K": 8e+20, "600 K": 8.2e+20, "900 K": 8.7e+20}, "fermi_level_below_the_valence_band_top_eV": {"300 K": [0.64, 0.64, 0.65, 0.78], "600 K": [0.64, 0.64, 0.65, 0.78], "900 K": [0.64, 0.64, 0.65, 0.78]}, "conductivity_mass_in_electron_masses": {"300 K": [0.27, 0.27, 0.28, 0.29], "600 K": [0.27, 0.27, 0.28, 0.29], "900 K": [0.28, 0.28, 0.28, 0.3]}, "seebeck_mass_in_electron_masses": {"300 K": [0.61, 0.61, 0.63, 0.89], "600 K": [0.63, 0.63, 0.65, 0.83], "900 K": [0.64, 0.64, 0.66, 0.76]}, "highest_power_factor_over_relaxation_time_1e10_W_per_m_K2_s": {"900 K": 0.06}, "doping_at_that_power_factor_per_cm3": {"900 K": 1e+21}, "seebeck_coefficient_at_that_power_factor_microvolt_per_K": {"900 K": 2}, "overlap_of_these_bands_eV": 1.01}, "structure": {"cell": {"a": 5.613, "b": 13.428, "c": 7.308}, "sites": [["Rb", "2a", 0, 0, 0], ["Rb", "4j", 0, 0.1631, 0.5], ["Au", "2c", 0.5, 0, 0.5], ["Au", "4e", 0.25, 0.25, 0], ["Au", "8n", 0, 0.3919, 0.1966]], "relaxed_in": "r²SCAN", "starting_structure": "a measured one from the Crystallography Open Database"}, "ground_state": {"method": "r²SCAN", "program": "dft", "energy_above_hull_meV_per_atom": 0, "magnetic_order": "none"}, "notes_on_the_results": {"notes": ["The bands are r²SCAN's, corrected by a fit to HSE06's own levels at 62 k-points. Near the edges the fit misses a point that is left out of it by about 23 meV, on average.", "The bands have an overlap of 1.01 eV, against an overlap of 0.99 eV in r²SCAN with spin–orbit coupling. A narrow gap or an overlap can change much with the method, and these results with it. HSE06 was made self-consistent on a thin k-mesh, which can widen a narrow gap by about 0.05 eV.", "Within 0.3 eV of their top, the valence bands have maxima at a point near k = (0.04, 0.15, 0) (2 valleys) and at the zone-boundary point k = (0, 1, 0.5) (one valley, 0.09 eV lower). Here k is in the reciprocal axes of the conventional cell. Valleys with a barrier of under 15 meV between them count as one.", "BoltzTraP2 interpolated the bands from 731 k-points that symmetry leaves distinct, and misses further points in and around the overlap by about 8 meV.", "If the real crystal has a gap, even HSE06 may leave it too narrow or closed, since the structure was relaxed without one, which can move the bonds that set it.", "The undoped crystal's own electrons and holes change the coefficient by 10 μV/K or more up to 10²¹ per cm³ at 300 K, up to 10²¹ at 600 K and up to 10²¹ at 900 K, and the second set's often at heavier doping and lower temperature too. Those values, of which some even have their sign reversed, hang on the overlap, and on giving electrons and holes the same relaxation time.", "The undoped values hang on the overlap, and the coefficient above all on the assumption that electrons and holes have the same relaxation time.", "The highest power factor is sought among the dopings of 10¹⁷ to 10²¹ per cm³ that give the coefficient the carriers' own sign, and leave the Fermi level within 0.5 eV of the overlap. At 900 K it is still rising at one of those limits. At 300 and 600 K there is no such doping. At 900 K its coefficient is under 100 μV/K in size, so the carriers' own conduction of heat would leave a poor thermoelectric."]}, "run_times": {"this_property": ["r²SCAN+SOC single point with band energies, 13 runs (10 atoms, 216 k-points): from 15 s (bands at 8 k-points) to 95 s (bands at 83 k-points) on 16 vCPUs, summing to 11 min.", "Gaussian-process model of a hybrid's correction to the bands, 5 runs: 1 to 2 s each on 4 vCPUs (AMD EPYC), summing to 7 s.", "HSE06+SOC single point with band energies, 8 runs (10 atoms, 3×3×3 k-mesh, light settings): from 48 s to 2.0 min (both of those: bands at 6 k-points) on 32 vCPUs, summing to 11 min.", "BoltzTraP2, band interpolation and Boltzmann transport (10 atoms, 7 bands, 731 irreducible k-points): 17 s on 4 vCPUs (AMD EPYC).", "BoltzTraP2, band interpolation and search for valleys (10 atoms, 7 bands, 731 irreducible k-points): 15 s on 4 vCPUs (AMD EPYC).", "Together these used 8.7 vCPU-hours."]}}